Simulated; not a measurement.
{"layers_of": "TaCp", "formula": "TaC5H5", "series": "Only the coverage changes.", "abbreviations": {"Cp": "cyclopentadienyl, C5H5"}, "face": "TaSi₂(10-12)", "about": "Part of a network of reactions for the thermal atomic layer deposition of TaSi2 on itself. The slab was cut from the crystal at rev-vdW-DF2's lattice (a = 4.800, c = 6.586 Å), and is 7.6 Å thick, with its lowest 52% of atoms held and Si outermost. In rev-vdW-DF2 it had the lowest surface energy of 24 endings of 6 low-index faces that aren't polar, each in its smallest cell, at chemical potentials midway between those of the film's equilibria with its two neighbouring solids. In rev-vdW-DF2's tests of this slab with Cl, CO and an adatom, a finer k-mesh than the energies' moved an energy of adsorption by up to 0.009 eV (0.6%), a wider cell (where the site was the same) by 0.01 eV (0.7%), and more held layers by 0.06 eV (3.8%), where the percentages are of those energies' mean size.", "method": "Plane-wave PAW DFT in our DFT code. rev-vdW-DF2 made the structures and vibrations, from starts that learned potentials proposed, and r²SCAN+rVV10, optB88-vdW and RPBE are single points on those structures. optB88-vdW is close kin to rev-vdW-DF2, so their agreement shows little. RPBE has no dispersion, so it binds large fragments too weakly, to the slab and to each other. A star marks what is adsorbed. Energies are electronic, with no zero-point energy unless they say so. PET-MAD ran with D3 dispersion. The slab is Ta27Si60, with its lowest 45 atoms held, in a cell of 1.53 nm² by 27.5 Å, with a dipole correction. Its k-mesh is 2×2 shifted for structures and 3×3 shifted for energies, which are extrapolated from a Gaussian smearing of 0.2 eV. Each energy had a search for lower electronic states. rev-vdW-DF2's also tested for a magnet, and the other methods have spin only where it found one. Each layer is the lowest that was found with every copy whole and touching the slab, and with no atom of the slab over about 1.8 Å from its site. It has to repeat with the cell, so an order that doesn't fit is missed. Copies may not come within bonding distance, of about 1.25 single bonds, except by metal, Si or B atoms, or as bare P. Nothing here tests a layer against breaking up, or against a compound of the film. The cell holds only a few copies, and some counts can't pack evenly in it. So where the binding jumps, and by how much, depends on the cell as well as on the ligand. ", "known_errors": ["Against 9 binding energies of H, O and small molecules on Ru, Rh and Ir, derived from measurements, the mean absolute error was 0.33 eV (29% of the mean size) in rev-vdW-DF2, 0.49 (43%) in r²SCAN+rVV10, 0.33 (29%) in optB88-vdW and 0.29 (25%) in RPBE. In rev-vdW-DF2, all of them were too strong. RPBE's error is mostly that of NH₃ and two alkanes, which it binds too weakly or not at all. In rev-vdW-DF2, 7 differences between them of over 0.2 eV (0.61 on average) were 25% off, and 100% had the right sign. So rev-vdW-DF2 missed our pass mark (0.2 eV and 25%, with differences under 50% off and 85% right in sign). Trends between faces are barely tested. No measured case had a halogen, a precursor or a large ligand, or was on Mo or a compound.", "Against the 7 densest layers seen in vacuum on Ru and Rh, the mean absolute error was 0.10 of a layer (17% of the mean size) in rev-vdW-DF2, 0.14 (23%) in r²SCAN+rVV10, 0.10 (17%) in optB88-vdW and 0.08 (14%) in RPBE. Ours end where one more molecule binds by under 30 kT, partly at assumed temperatures, and Cl's and Br's were 56% and 31% too dense in rev-vdW-DF2, though slow sticking may limit the measured ones. Against 2 measured falls of binding with coverage on Ru, the mean absolute error was 0.18 eV (41% of the mean size) in rev-vdW-DF2, 0.15 (34%) in r²SCAN+rVV10, 0.18 (40%) in optB88-vdW and 0.07 (16%) in RPBE. So rev-vdW-DF2 met our pass mark (20% in the layers, and 0.2 eV and 50% in the falls). No measured case was of a large ligand, or on Mo or a compound.", "For 42 random fragments and faces, a search twice as long from another seed differed by 0.010 eV a copy on average over 216 counts (4% of their mean change with coverage), and 0.24 at worst, where no atom of the slab had moved by over 0.8 Å. Where one had, it was 0.037 eV a copy on average over 69 counts (11% of their mean change with coverage), and 0.23 at worst.", "In 54 random cases with no spin in the narrower cells, VASP's r²SCAN+rVV10 gave the changes in a copy's mean energy with coverage within 0.011 eV of this program's on average (2.4% of their mean size), and 0.05 eV at worst."], "search": "At each count the learned potential PET-MAD began 48 to 96 relaxations, of ordered and random arrangements and of changes to the lowest. Another learned potential also ranked the lowest, with short anneals. DFT relaxed up to 4 of each count, and a lower one may exist.", "reaction": "Ta(solid) + 5 CH4(g) → Ta(Cp)* + 7.5 H2(g)", "how_to_read": "A further copy's energy is the mean for those added since the row before. Structures have z from the clean slab's highest atom, and leave out H. Distances between copies leave out H.", "clean_face_in_rev-vdW-DF2": {"sides_Å": [[14.3, 0.0], [-4.64, 10.68]], "repeats_of_its_smallest_cell": 3, "work_function_eV": 4.94, "highest_atoms_Å": "Si 5.92 6.02 -2.36; Si 2.70 2.46 -2.36; Si 9.14 9.58 -2.36; Si 8.87 4.92 -1.91; Si 5.65 1.36 -1.91; Si -2.21 8.48 -1.91; Si 10.40 1.93 -1.41; Si 2.54 9.04 -1.41; Si -0.68 5.49 -1.41; Ta 6.73 8.53 -1.60; Ta 3.51 4.97 -1.60; Ta 0.29 1.41 -1.60; Ta 6.55 3.79 -1.23; Ta 3.32 0.23 -1.23; Ta 9.77 7.35 -1.23; Ta 7.91 0.91 -0.78; Ta 0.05 8.03 -0.78; Ta 11.13 4.47 -0.78; Si 12.21 0.26 -0.68; Si 4.35 7.38 -0.68; Si 1.12 3.83 -0.68; Si 7.38 6.23 -0.38; Si 4.16 2.67 -0.38; Si -3.71 9.79 -0.38; Si 4.90 9.77 -0.04; Si 1.68 6.21 -0.05; Si 12.76 2.65 -0.04; Si 8.87 3.31 0.00; Si 1.00 10.43 0.00; Si -2.22 6.87 0.00"}, "layers": [{"copies": 1, "per_nm²": 0.7, "each_further_copy_eV": {"rev-vdW-DF2": 3.59, "r²SCAN+rVV10": 4.03, "optB88-vdW": 3.64, "RPBE": 4.71, "range": "1.12 eV, 28% of their mean size (0.44 eV without RPBE)", "signs": "agree"}, "in_rev-vdW-DF2": {"copies_by_their_bonds": {"Ta to 5 Si and 2 Ta": 1}, "bonds_to_the_slab_Å": {"Ta–Si": "2.56 to 2.78", "Ta–Ta": "3.16 to 3.32"}, "mean_bader_charge_e": 0.73, "work_function_eV": 4.32, "largest_move_of_a_slab_atom_Å": 0.38, "structure_Å": "Ta 10.62 1.82 0.94; C 11.06 0.43 2.85; C 11.98 1.53 2.88; C 11.22 2.73 3.07; C 9.85 2.37 3.18; C 9.75 0.96 3.04"}}, {"copies": 2, "per_nm²": 1.3, "each_further_copy_eV": {"rev-vdW-DF2": 3.66, "r²SCAN+rVV10": 4.14, "optB88-vdW": 3.68, "RPBE": 4.97, "range": "1.31 eV, 32% of their mean size (0.48 eV without RPBE)", "signs": "agree"}, "mean_of_all_copies_eV": {"rev-vdW-DF2": 3.62, "r²SCAN+rVV10": 4.09, "optB88-vdW": 3.66, "RPBE": 4.84}, "in_rev-vdW-DF2": {"copies_by_their_bonds": {"Ta to 5 Si and 2 Ta": 2}, "bonds_to_the_slab_Å": {"Ta–Si": "2.55 to 2.88", "Ta–Ta": "3.06 to 3.42"}, "to_the_nearest_other_copy_Å": "3.41", "mean_bader_charge_e": 0.67, "work_function_eV": 4.01, "largest_move_of_a_slab_atom_Å": 0.36, "structure_Å": "Ta -0.42 5.49 0.94; C -1.09 6.36 3.12; C -1.24 4.95 3.16; C 0.06 4.36 3.00; C 1.00 5.42 2.86; C 0.29 6.66 2.93; Ta 10.61 1.70 0.95; C 9.52 1.35 3.06; C 10.21 0.14 2.78; C 11.61 0.41 2.75; C 11.79 1.79 3.04; C 10.50 2.38 3.24"}}, {"copies": 3, "per_nm²": 2.0, "mean_of_all_copies_eV": {"rev-vdW-DF2": 3.71, "r²SCAN+rVV10": 4.18, "optB88-vdW": 3.73, "RPBE": 5.02}, "in_rev-vdW-DF2": {"copies_by_their_bonds": {"Ta to 5 Si and 2 Ta": 2, "Ta to 3 Si and 3 Ta": 1}, "bonds_to_the_slab_Å": {"Ta–Si": "2.52 to 2.90", "Ta–Ta": "2.85 to 3.42"}, "to_the_nearest_other_copy_Å": "3.40 to 3.70", "mean_bader_charge_e": 0.6, "work_function_eV": 3.85, "largest_move_of_a_slab_atom_Å": 1.29, "structure_Å": "Ta 2.77 8.77 0.96; C 4.07 8.86 2.99; C 2.77 9.38 3.27; C 1.83 8.31 3.12; C 2.56 7.14 2.77; C 3.93 7.48 2.66; Ta 10.65 1.95 0.95; C 9.92 2.80 3.10; C 9.84 1.39 3.16; C 11.16 0.86 3.03; C 12.06 1.96 2.89; C 11.29 3.17 2.92; Ta -2.64 9.18 0.60; C -2.54 10.84 2.36; C -3.72 10.05 2.57; C -3.32 8.72 2.86; C -1.90 8.68 2.86; C -1.42 9.98 2.56"}}, {"copies": 4, "per_nm²": 2.6, "mean_of_all_copies_eV": {"rev-vdW-DF2": 3.87, "r²SCAN+rVV10": 4.38, "optB88-vdW": 3.85, "RPBE": 5.26}, "in_rev-vdW-DF2": {"copies_by_their_bonds": {"Ta to 5 Si and 2 Ta": 2, "Ta to 3 Si and 2 Ta": 1, "Ta to 3 Si and 3 Ta": 1}, "bonds_to_the_slab_Å": {"Ta–Si": "2.49 to 2.79", "Ta–Ta": "2.81 to 3.35"}, "to_the_nearest_other_copy_Å": "3.33 to 3.57", "mean_bader_charge_e": 0.55, "work_function_eV": 3.84, "largest_move_of_a_slab_atom_Å": 1.44, "structure_Å": "Ta 2.78 8.73 0.97; C 2.96 9.64 3.19; C 2.01 8.58 3.24; C 2.70 7.36 2.96; C 4.07 7.67 2.71; C 4.23 9.08 2.88; Ta -0.65 5.23 0.96; C -0.57 3.64 2.79; C 0.41 4.63 3.04; C -0.26 5.87 3.24; C -1.66 5.63 3.14; C -1.86 4.26 2.85; Ta 8.19 8.76 0.75; C 9.20 9.91 2.65; C 7.83 9.68 2.93; C 7.62 8.27 3.02; C 8.88 7.63 2.82; C 9.85 8.63 2.59; Ta 5.10 2.16 0.55; C 4.11 2.48 2.76; C 5.21 1.60 2.89; C 6.40 2.32 2.54; C 6.02 3.65 2.20; C 4.61 3.75 2.33"}}, {"copies": 5, "per_nm²": 3.3, "mean_of_all_copies_eV": {"rev-vdW-DF2": 4.1, "r²SCAN+rVV10": 4.61, "optB88-vdW": 4.08, "RPBE": 5.63}, "in_rev-vdW-DF2": {"copies_by_their_bonds": {"Ta to 5 Si and 2 Ta": 2, "Ta to 3 Si and 1 Ta": 1, "Ta to 3 Si and 2 Ta": 1, "Ta to 3 Si and 3 Ta": 1}, "bonds_to_the_slab_Å": {"Ta–Si": "2.50 to 2.94", "Ta–Ta": "2.89 to 3.47"}, "to_the_nearest_other_copy_Å": "2.83 to 3.27", "contacts_of_bonding_length_between_copies": {"Ta–Ta": 1}, "mean_bader_charge_e": 0.49, "work_function_eV": 3.77, "largest_move_of_a_slab_atom_Å": 1.32, "structure_Å": "Ta 8.97 11.33 1.30; C 7.38 10.05 2.55; C 8.53 10.15 3.38; C 8.69 11.52 3.75; C 7.63 12.25 3.15; C 6.83 11.35 2.41; Ta -0.52 5.46 0.98; C -1.33 6.41 3.09; C -1.59 5.01 3.13; C -0.35 4.33 3.08; C 0.69 5.30 3.02; C 0.07 6.58 3.01; Ta 1.97 1.56 0.99; C 3.42 0.42 2.56; C 4.05 1.67 2.32; C 3.21 2.70 2.83; C 2.07 2.08 3.39; C 2.19 0.67 3.23; Ta 8.41 5.53 0.57; C 9.65 6.03 2.55; C 8.69 7.05 2.34; C 7.40 6.47 2.53; C 7.57 5.09 2.83; C 8.97 4.82 2.86; Ta 2.78 9.11 0.99; C 3.86 10.22 2.91; C 2.48 10.50 3.01; C 1.80 9.27 3.22; C 2.77 8.22 3.22; C 4.05 8.81 3.02"}}, {"copies": 6, "per_nm²": 3.9, "mean_of_all_copies_eV": {"rev-vdW-DF2": 4.35, "r²SCAN+rVV10": 4.86, "optB88-vdW": 4.34, "RPBE": 6.08}, "in_rev-vdW-DF2": {"copies_by_their_bonds": {"Ta to 5 Si and 2 Ta": 3, "Ta to 3 Si and 4 Ta": 1, "Ta to 4 Si and 3 Ta": 1, "Ta to 3 Si and 3 Ta": 1}, "bonds_to_the_slab_Å": {"Ta–Si": "2.48 to 3.13", "Ta–Ta": "2.81 to 3.66"}, "to_the_nearest_other_copy_Å": "2.91 to 3.03", "mean_bader_charge_e": 0.5, "work_function_eV": 3.64, "largest_move_of_a_slab_atom_Å": 1.58, "structure_Å": "Ta -0.25 5.03 0.99; C 1.26 4.70 2.93; C 0.02 5.20 3.40; C -1.00 4.27 3.08; C -0.36 3.15 2.43; C 1.02 3.44 2.32; Ta 8.17 5.75 0.47; C 8.24 5.46 2.88; C 9.43 6.06 2.40; C 9.08 7.34 1.85; C 7.68 7.52 2.03; C 7.16 6.35 2.65; Ta -2.10 8.85 1.21; C -2.93 8.24 3.46; C -1.54 8.49 3.54; C -1.32 9.86 3.25; C -2.58 10.46 2.95; C -3.57 9.45 3.09; Ta 2.64 8.96 1.00; C 3.32 9.18 3.46; C 1.95 8.85 3.39; C 1.82 7.59 2.77; C 3.14 7.13 2.45; C 4.05 8.12 2.86; Ta 10.64 1.64 0.96; C 10.50 0.01 2.67; C 11.74 0.63 2.93; C 11.46 1.95 3.36; C 10.07 2.18 3.30; C 9.46 0.97 2.87; Ta 5.58 1.59 0.83; C 6.67 2.55 2.74; C 5.84 3.55 2.18; C 4.49 3.19 2.42; C 4.49 1.98 3.14; C 5.83 1.57 3.32"}}, {"copies": 7, "per_nm²": 4.6, "mean_of_all_copies_eV": {"rev-vdW-DF2": 4.98, "r²SCAN+rVV10": 5.52, "optB88-vdW": 4.93, "RPBE": 6.74}, "in_rev-vdW-DF2": {"copies_by_their_bonds": {"Ta to 3 Si and 2 Ta": 3, "Ta to 4 Si and 1 Ta": 2, "Ta to 5 Si and 2 Ta": 1, "Ta to 2 Si and 1 Ta": 1}, "bonds_to_the_slab_Å": {"Ta–Si": "2.50 to 3.26", "Ta–Ta": "2.76 to 3.50"}, "to_the_nearest_other_copy_Å": "2.41 to 3.14", "contacts_of_bonding_length_between_copies": {"C–Ta": 2, "Ta–Ta": 3}, "mean_bader_charge_e": 0.41, "work_function_eV": 3.57, "largest_move_of_a_slab_atom_Å": 1.54, "structure_Å": "Ta 2.43 4.27 1.36; C 2.05 5.07 3.63; C 0.88 5.36 2.86; C 0.29 4.14 2.46; C 1.12 3.08 2.94; C 2.18 3.66 3.69; Ta 8.35 8.50 0.86; C 8.52 9.07 3.13; C 7.88 10.12 2.41; C 6.61 9.63 1.97; C 6.48 8.29 2.38; C 7.67 7.93 3.07; Ta 5.32 4.60 1.26; C 5.12 4.35 3.75; C 5.59 3.13 3.19; C 6.86 3.39 2.61; C 7.14 4.78 2.77; C 6.06 5.36 3.49; Ta 2.56 8.90 1.06; C 1.97 8.32 3.37; C 3.38 8.48 3.32; C 3.64 9.84 2.99; C 2.40 10.51 2.84; C 1.37 9.57 3.06; Ta 1.81 1.54 0.75; C 2.19 0.59 4.94; C 1.04 0.26 4.25; C 1.40 -0.07 2.88; C 2.82 0.23 2.76; C 3.29 0.56 4.04; Ta 10.74 2.41 1.24; C 10.82 1.35 3.59; C 11.92 2.23 3.41; C 11.40 3.54 3.28; C 9.99 3.46 3.36; C 9.63 2.11 3.54; Ta -3.27 8.43 1.85; C -3.76 7.17 3.94; C -3.53 6.33 2.82; C -2.15 6.50 2.44; C -1.60 7.53 3.26; C -2.59 7.93 4.19"}}, {"copies": 8, "per_nm²": 5.2, "mean_of_all_copies_eV": {"rev-vdW-DF2": 5.71, "r²SCAN+rVV10": 6.3, "optB88-vdW": 5.67, "RPBE": 7.53}, "in_rev-vdW-DF2": {"copies_by_their_bonds": {"Ta to 1 Si": 2, "Ta to 4 Si and 3 Ta": 2, "C to 1 Ta; H to 1 Ta; Ta to 3 Si and 3 Ta": 1, "Ta to 4 Si and 1 Ta": 1, "Ta to 3 Si and 3 Ta": 1, "Ta to 3 Si and 2 Ta": 1}, "bonds_to_the_slab_Å": {"C–Ta": "2.49", "H–Ta": "2.25", "Ta–Si": "2.50 to 3.28", "Ta–Ta": "2.68 to 3.65"}, "to_the_nearest_other_copy_Å": "2.20 to 3.07", "contacts_of_bonding_length_between_copies": {"C–Ta": 6, "H–Ta": 1, "Ta–Ta": 3}, "mean_bader_charge_e": 0.37, "work_function_eV": 3.28, "moment_of_the_cell_μB": 1.05, "largest_move_of_a_slab_atom_Å": 1.64, "structure_Å": "Ta 9.83 0.04 3.14; C 10.16 -0.59 5.41; C 11.20 0.33 5.09; C 10.63 1.58 4.75; C 9.22 1.46 4.89; C 8.93 0.13 5.32; Ta 5.97 5.71 0.59; C 4.18 5.87 2.29; C 5.00 4.70 2.55; C 6.26 5.17 3.00; C 6.30 6.58 2.89; C 5.06 7.01 2.35; Ta 5.58 2.06 0.44; C 7.72 1.21 1.67; C 7.60 -0.03 2.51; C 6.59 0.30 3.50; C 6.21 1.62 3.42; C 6.90 2.22 2.30; Ta 0.66 2.56 1.35; C 0.61 4.63 2.58; C -0.04 3.61 3.42; C 0.92 2.66 3.85; C 2.15 2.87 3.20; C 2.04 4.11 2.44; Ta 2.06 6.28 2.86; C 3.35 6.33 4.93; C 2.86 7.64 4.63; C 1.43 7.59 4.70; C 1.05 6.25 5.01; C 2.24 5.48 5.15; Ta -2.36 8.83 1.18; C -0.97 10.32 2.51; C -2.22 10.30 3.15; C -2.48 8.99 3.60; C -1.35 8.19 3.25; C -0.42 9.02 2.57; Ta 10.21 6.29 1.54; C 9.52 4.45 3.01; C 10.89 4.27 2.69; C 11.61 5.34 3.28; C 10.70 6.16 3.98; C 9.40 5.63 3.80; Ta 9.05 9.60 0.93; C 8.25 9.20 3.14; C 9.02 10.36 3.27; C 8.43 11.42 2.54; C 7.14 10.98 2.06; C 6.99 9.54 2.45"}}], "denser_layers": "The search stopped once further copies bound over 3.5 eV more weakly than a lone one on PET-MAD. Beyond 6 in the cell further copies bind over 3.5 eV more weakly than a lone one in rev-vdW-DF2, so those rows are forced packings. A real layer may saturate well before that, or take up more by rebuilding the face further.", "whether_the_methods_agree_on_further_copies": {"margin_eV": 0.05, "on_each_member's_sign": {"agree": 2, "disagree": 0}, "on_each_pair's_order": {"agree": 0, "disagree": 0, "too_close_to_tell": 1}}, "doubts": ["Some of these results are doubtful; see the notes after them."], "notes_on_the_results": {"doubts": ["With 3, 4, 5, 6, 7, 8 in the cell, atoms of the slab move by up to 1.6 Å, which the listed structures don't show. So those energies include a lifting of atoms or a rebuilding of the face, which wasn't searched for itself. They can lie several eV a cell above the lowest, so no further copy's energy is listed between such a row and the next."]}, "run_times": ["a search for a fragment's layers with the learned potential PET-MAD (175 atoms): 5,277 s on 16 vCPUs (AMD EPYC).", "anneals by molecular dynamics, and relaxations with a learned potential, and not DFT, 8 runs (98 to 175 atoms): 28 to 135 s each on one shared H100.", "relaxations with a learned potential, and not DFT, 8 runs (98 to 175 atoms): 1 to 3 s each on one shared H100.", "rev-vdW-DF2 relaxation of a slab in our DFT code, 33 runs (87 to 175 atoms): 36 to 2,675 s each on 16 vCPUs (AMD EPYC, Intel Xeon).", "rev-vdW-DF2 single point on a slab in our DFT code, with a search for lower electronic states, 9 runs (87 to 164 atoms): 43 to 860 s each on 16 vCPUs (AMD EPYC, Intel Xeon).", "r²SCAN+rVV10 single point on a slab in our DFT code, with a search for lower electronic states, 8 runs (87 to 164 atoms): 182 to 705 s each on 16 vCPUs (AMD EPYC, Intel Xeon).", "optB88-vdW single point on a slab in our DFT code, with a search for lower electronic states, 8 runs (87 to 164 atoms): 80 to 310 s each on 16 vCPUs (AMD EPYC, Intel Xeon).", "RPBE single point on a slab in our DFT code, with a search for lower electronic states, 8 runs (87 to 164 atoms): 62 to 381 s each on 16 vCPUs (AMD EPYC, Intel Xeon).", "rev-vdW-DF2 single point on a slab in our DFT code, with a search for lower electronic states (175 atoms): 425 s on 32 vCPUs (AMD EPYC).", "r²SCAN+rVV10 single point on a slab in our DFT code, with a search for lower electronic states (175 atoms): 394 s on 32 vCPUs (AMD EPYC).", "optB88-vdW single point on a slab in our DFT code, with a search for lower electronic states (175 atoms): 392 s on 32 vCPUs (AMD EPYC).", "RPBE single point on a slab in our DFT code, with a search for lower electronic states (175 atoms): 292 s on 32 vCPUs (AMD EPYC)."]}